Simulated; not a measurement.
{"material": "amorphous Ta₅₆Hf₁₇Al₁₅Zr₁₂ oxide", "family": "optical oxide films and glasses", "design": {"base": "Ta", "second": "Zr", "second_percent": 12, "third": "Hf", "third_percent": 17, "fourth": "Al", "fourth_percent": 15}, "nominal_atomic_percent": {"Al": 4.68, "Hf": 5.3, "O": 68.8, "Ta": 17.47, "Zr": 3.74}, "method": "One cell of this glass, which learned potentials quenched from the melt and DFT then relaxed. One cell's values scatter about the glass's. Springs kept the hot anions from pairing. So fast a quench leaves more disorder than a real glass has, and the composition may really crystallise or unmix. VASP then calculated the cells in r²SCAN+rVV10 at one k-point, without spin. A cell counts as relaxed if no force is over 0.15 eV/Å. A learned potential proposes how the ions follow a strain or a field, and directions in which it slides are pinned. That can leave one cell's modulus a fifth too high. The moduli are Voigt's averages, an upper bound. Neighbours are counted within 1.32 times the cation's usual distance to its three nearest anions, and their means are over the cations. The mean bond length averages each kind of bond's median. The formation energy is from the elements' crystals and molecules, whose runs had their own cutoff and k-meshes, with no correction. The electrons' responses are plain r²SCAN's. The spectrum is of independent electrons on a finer mesh, with the empty bands raised by HSE06's shift. Tauc's line is fitted where α is 30,000 to 200,000 per cm, and no gap is given where it ends well below the cells' lowest transitions. The index is at 633 nm, from ε∞ in a finite field, with that spectrum's dispersion.", "check_against_measurements": {"summary": "Against measurements on dense films and bulk glasses of oxides and oxynitrides, this method's mean error, and its root-mean-square error in a change, were: density 1% low and 5% (45 cases); Young's modulus 18% low and 21% (29 cases); index 1% high and 3% (34 cases); dielectric constant κ 3% low and 37% (76 cases); Tauc gap 13% low and 23% (31 cases, and 1 with no value). Over amorphous materials of all sorts, they were 1% high and 2% for 50 bond lengths, and 1% high and 13% for 53 coordination numbers. No formation energy or thermal conductivity was compared.", "properties": {"density": {"bar": "met", "least_change_taken_as_resolved": "12%"}, "Young's modulus": {"bar": "missed, with an error in a change of 21% (23% among films), against a bar of 11% and 64% for predicting no change", "least_change_taken_as_resolved": "26%"}, "refractive index": {"bar": "missed, with an error in a change of 4.1% among films, against a bar of 3.5% and 19% for predicting no change", "least_change_taken_as_resolved": "7%"}, "dielectric constant κ": {"bar": "missed, with an error in a change of 37% (45% among films), against a bar of 15% and 90% for predicting no change", "least_change_taken_as_resolved": "57%"}, "Tauc gap": {"bar": "missed, with an error in a change of 23%, against a bar of 9% and 39% for predicting no change", "least_change_taken_as_resolved": "26%"}, "mean bond length": {"bar": "missed, with an error in a change of 2.7% among films, against a bar of 2% and 22% for predicting no change", "least_change_taken_as_resolved": "4%"}, "mean coordination number": {"bar": "missed, with an error in a change of 13% (15% among films), against a bar of 10% and 69% for predicting no change", "least_change_taken_as_resolved": "17%"}}}, "atoms_in_the_cell": {"Al": 5, "Hf": 5, "O": 68, "Ta": 17, "Zr": 4}, "density_g_per_cm3": 6.938, "youngs_modulus_gpa": 123.66, "mean_coordination": 5.613, "mean_bond_length_angstrom": 1.999, "formation_energy_ev_per_atom": -3.242, "static_dielectric_constant": 14.79, "refractive_index": 2.023, "tauc_gap_ev": 4.931, "bulk_modulus_gpa": 94.81, "shear_modulus_gpa": 48.206, "electronic_dielectric_constant": 3.95, "hse06_gap_between_levels_at_gamma_ev": 4.847, "failures": [], "structure_from_the_learned_potential": {"cubic_cell_side_angstrom": 11.03, "positions_angstrom": {"Al": [[4.417, 4.723, 9.441], [0.473, 7.226, 2.93], [2.58, 6.73, 0.219], [7.468, 5.977, 6.863], [3.172, 7.733, 4.88]], "Hf": [[3.366, 2.679, 3.976], [1.3, 9.988, 4.062], [9.107, 4.873, 4.376], [6.216, 0.301, 2.721], [8.395, 4.117, 9.979]], "O": [[1.105, 6.704, 1.315], [6.69, 1.798, 7.263], [8.008, 8.955, 4.836], [5.256, 8.907, 9.646], [5.299, 10.866, 0.847], [3.179, 0.277, 7.428], [2.66, 6.842, 6.321], [3.293, 5.016, 10.898], [1.963, 10.476, 2.12], [6.77, 7.652, 7.138], [5.843, 10.724, 4.95], [6.311, 4.615, 6.934], [8.46, 7.388, 2.212], [10.195, 3.47, 5.529], [4.477, 2.047, 5.768], [5.253, 0.494, 9.261], [10.7, 8.857, 3.053], [7.558, 4.847, 2.904], [3.288, 9.506, 4.919], [7.683, 10.427, 7.336], [4.806, 1.552, 3.175], [1.917, 7.802, 3.698], [0.512, 5.911, 7.109], [2.513, 4.142, 5.137], [3.565, 4.125, 2.44], [0.817, 9.114, 5.851], [10.402, 0.91, 1.424], [7.949, 8.82, 9.349], [6.457, 9.31, 2.512], [5.145, 4.078, 4.461], [10.493, 8.697, 8.352], [9.24, 0.236, 9.521], [7.549, 1.972, 9.879], [10.94, 0.404, 4.187], [7.674, 2.954, 4.918], [9.118, 5.511, 6.433], [6.799, 7.423, 0.108], [4.741, 7.04, 4.61], [3.532, 4.522, 7.96], [9.804, 3.149, 3.05], [8.186, 0.344, 3.411], [7.325, 6.087, 4.992], [1.422, 1.931, 0.213], [1.054, 3.52, 7.444], [8.676, 10.108, 0.778], [10.272, 4.964, 9.283], [1.45, 6.604, 9.838], [7.114, 1.467, 1.158], [9.006, 3.108, 8.161], [5.251, 3.219, 9.646], [3.99, 2.201, 0.53], [7.728, 5.879, 8.773], [4.95, 9.647, 7.0], [9.213, 5.303, 0.549], [0.735, 4.282, 0.679], [2.564, 0.802, 4.642], [10.501, 5.978, 3.66], [9.43, 1.098, 6.537], [10.014, 7.603, 10.849], [6.864, 4.635, 0.092], [5.704, 6.419, 2.136], [2.58, 8.781, 8.399], [0.27, 10.053, 10.691], [3.636, 7.951, 0.774], [9.562, 2.79, 0.127], [1.608, 2.647, 2.594], [5.071, 6.307, 9.264], [2.988, 10.633, 10.334]], "Ta": [[10.971, 5.973, 10.806], [3.912, 10.03, 8.716], [10.378, 4.253, 7.304], [2.246, 4.943, 6.748], [3.993, 0.093, 5.747], [7.496, 5.965, 1.344], [5.829, 5.743, 3.89], [10.947, 2.747, 1.625], [6.566, 7.411, 9.201], [1.589, 0.033, 0.431], [6.147, 3.077, 5.953], [9.674, 9.197, 9.911], [2.724, 3.48, 0.965], [5.607, 1.645, 10.602], [8.305, 1.169, 7.974], [6.776, 9.406, 6.146], [8.758, 0.937, 0.303]], "Zr": [[8.69, 9.221, 2.887], [5.365, 8.817, 0.821], [1.066, 7.978, 7.353], [9.474, 1.556, 4.551]]}}, "structure_relaxed_by_dft": {"cubic_cell_side_angstrom": 10.997, "positions_angstrom": {"Al": [[4.418, 4.695, 9.403], [0.505, 7.182, 2.915], [2.568, 6.713, 0.162], [7.462, 5.963, 6.851], [3.192, 7.719, 4.897]], "Hf": [[3.327, 2.678, 3.956], [1.312, 9.939, 4.059], [9.078, 4.853, 4.363], [6.201, 0.319, 2.729], [8.353, 4.098, 9.936]], "O": [[1.109, 6.689, 1.281], [6.643, 1.798, 7.238], [8.017, 8.943, 4.828], [5.234, 8.884, 9.639], [5.296, 10.843, 0.853], [3.13, 0.286, 7.422], [2.687, 6.819, 6.332], [3.268, 4.995, 10.83], [1.982, 10.437, 2.126], [6.744, 7.624, 7.121], [5.832, 10.721, 4.935], [6.303, 4.605, 6.919], [8.427, 7.377, 2.215], [10.183, 3.45, 5.502], [4.428, 2.056, 5.756], [5.267, 0.471, 9.225], [10.705, 8.808, 3.043], [7.507, 4.837, 2.902], [3.299, 9.487, 4.875], [7.632, 10.382, 7.314], [4.808, 1.595, 3.176], [1.95, 7.735, 3.697], [0.518, 5.879, 7.072], [2.472, 4.149, 5.089], [3.541, 4.128, 2.431], [0.862, 9.069, 5.857], [10.406, 0.885, 1.391], [7.89, 8.818, 9.329], [6.44, 9.291, 2.529], [5.102, 4.106, 4.461], [10.424, 8.645, 8.303], [9.23, 0.232, 9.485], [7.532, 1.947, 9.839], [10.89, 0.366, 4.169], [7.641, 2.953, 4.89], [9.106, 5.484, 6.417], [6.78, 7.394, 0.105], [4.799, 7.095, 4.66], [3.576, 4.474, 7.899], [9.749, 3.136, 3.032], [8.166, 0.361, 3.38], [7.338, 6.091, 4.981], [1.413, 1.948, 0.204], [1.072, 3.493, 7.443], [8.654, 10.068, 0.776], [10.231, 4.935, 9.251], [1.421, 6.584, 9.761], [7.097, 1.485, 1.152], [8.969, 3.083, 8.136], [5.248, 3.195, 9.62], [3.978, 2.18, 0.535], [7.705, 5.861, 8.749], [4.922, 9.635, 6.979], [9.174, 5.272, 0.547], [0.733, 4.282, 0.68], [2.53, 0.803, 4.624], [10.478, 5.942, 3.625], [9.401, 1.089, 6.518], [9.945, 7.575, 10.828], [6.823, 4.614, 0.089], [5.672, 6.437, 2.135], [2.587, 8.731, 8.415], [0.277, 9.97, 10.667], [3.614, 7.928, 0.74], [9.536, 2.77, 0.115], [1.601, 2.624, 2.584], [5.031, 6.292, 9.24], [2.966, 10.642, 10.314]], "Ta": [[10.916, 5.957, 10.776], [3.888, 10.024, 8.71], [10.354, 4.222, 7.289], [2.256, 4.914, 6.727], [3.965, 0.109, 5.742], [7.464, 5.949, 1.335], [5.821, 5.759, 3.891], [10.908, 2.743, 1.609], [6.523, 7.407, 9.162], [1.552, 0.037, 0.456], [6.107, 3.078, 5.923], [9.632, 9.168, 9.87], [2.711, 3.47, 0.946], [5.596, 1.62, 10.588], [8.253, 1.15, 7.942], [6.735, 9.365, 6.103], [8.734, 0.929, 0.291]], "Zr": [[8.696, 9.202, 2.884], [5.349, 8.78, 0.844], [1.074, 7.929, 7.371], [9.454, 1.552, 4.542]]}}, "run_times": ["melt and quench on the learned potential PET-MAD-S 1.6 (with VASP's single points, to correct its pressure), 6 runs (99 to 100 atoms): 4,722 to 6,425 s each on 4 vCPUs (AMD EPYC, Intel Xeon).", "r²SCAN+rVV10 relaxation in VASP, 6 runs (99 to 100 atoms): 613 to 1,842 s each on 16 vCPUs (AMD EPYC, Intel Xeon).", "r²SCAN response to a field in VASP, 4 runs (99 to 100 atoms): 1,066 to 3,986 s each on 16 vCPUs (AMD EPYC, Intel Xeon).", "r²SCAN+rVV10 force constants in VASP, 4 runs (99 to 100 atoms): 483 to 1,973 s each on 16 vCPUs (AMD EPYC, Intel Xeon).", "r²SCAN+rVV10 elastic constants in VASP, 6 runs (99 to 100 atoms): 756 to 1,313 s each on 16 vCPUs (AMD EPYC, Intel Xeon).", "HSE06 levels in VASP, 4 runs (99 to 100 atoms): 138 to 279 s each on 16 vCPUs (AMD EPYC, Intel Xeon).", "r²SCAN optical spectrum in VASP, 4 runs (99 to 100 atoms): 566 to 899 s each on 16 vCPUs (AMD EPYC, Intel Xeon)."]}